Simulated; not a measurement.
{"formula": "KCu2NbS4", "space_group": "Ama2", "property": "electric field gradients and quadrupole couplings", "method": {"name": "r²SCAN", "program": "dft", "known_error": "In our tests on 74 crystals, 83 quadrupole couplings of various elements lay typically 10% from the measured ones, and within 25% four times in five, though small ones can be far off."}, "notes": ["The gradients are for atoms at rest. Vzz is the tensor's principal value of largest size. A coupling is the size of eQVzz/h, for the isotope's tabulated quadrupole moment Q (Stone, IAEA, INDC(NDS)-0833, 2021). A site's number counts its element's sites in the structure's order.", "The remaining notes are on the crystal's structure and ground state.", "r²SCAN puts Cu's and Ag's filled d levels too high, so such a compound's gap is typically 0.6 to 1.1 eV too narrow, and can close."], "caution": "Some of these results are doubtful; see the notes after them.", "structure": {"cell": {"a": 7.448, "b": 18.413, "c": 5.502}, "sites": [["K", "4b", 0.25, 0.1787, 0], ["Cu", "4a", 0, 0, 0.272], ["Cu", "4b", 0.25, 0.3957, 0.2525], ["Nb", "4b", 0.25, 0.3887, 0.7524], ["S", "4b", 0.25, 0.2917, 0.4938], ["S", "4b", 0.25, 0.494, 0.5174], ["S", "8c", -0.0007, 0.1053, 0.4992]], "relaxed_in": "r²SCAN", "starting_structure": "a calculated one from the Materials Project"}, "values": {"sites": {"K": {"Vzz_1e21_V_per_m2": -0.59, "asymmetry": 0.11, "isotope": "39K", "quadrupole_coupling_size_MHz": 0.856, "highest_NQR_line_MHz": 0.429}, "Cu1": {"Vzz_1e21_V_per_m2": -1.36, "asymmetry": 0.9, "Vzz_axis": "at 46° to its shortest bond (to S)", "isotope": "63Cu", "quadrupole_coupling_size_MHz": 7.21, "highest_NQR_line_MHz": 4.06}, "Cu2": {"Vzz_1e21_V_per_m2": -1.96, "asymmetry": 0.41, "Vzz_axis": "at 57° to its shortest bond (to S)", "isotope": "63Cu", "quadrupole_coupling_size_MHz": 10.4, "highest_NQR_line_MHz": 5.35}, "Nb": {"Vzz_1e21_V_per_m2": -4.43, "asymmetry": 0.13, "isotope": "93Nb", "quadrupole_coupling_size_MHz": 34.3, "highest_NQR_line_MHz": 5.71}, "S1": {"Vzz_1e21_V_per_m2": 5.05, "asymmetry": 0.04, "isotope": "33S", "quadrupole_coupling_size_MHz": 8.48, "highest_NQR_line_MHz": 4.24}, "S2": {"Vzz_1e21_V_per_m2": -2.17, "asymmetry": 0.57, "isotope": "33S", "quadrupole_coupling_size_MHz": 3.64, "highest_NQR_line_MHz": 1.92}, "S3": {"Vzz_1e21_V_per_m2": 4.68, "asymmetry": 0.26, "isotope": "33S", "quadrupole_coupling_size_MHz": 7.86, "highest_NQR_line_MHz": 3.97}}}, "ground_state": {"method": "r²SCAN", "program": "dft", "energy_above_hull_meV_per_atom": 0, "magnetic_order": "none"}, "notes_on_the_results": {"notes": ["By Löwdin's projections, Cu1's d orbitals hold 9.72 electrons, and dxy + dx²−y² − (dxz + dyz)/2 − dz² is +0.03, with z along the axis of Vzz; Cu2's d orbitals hold 9.72 electrons, and dxy + dx²−y² − (dxz + dyz)/2 − dz² is +0.01, with z along the axis of Vzz. These counts move charge from anions to cations, so they compare only between sites with like neighbours, and to about 0.03 electron. A positive imbalance makes Vzz more positive, but uneven p orbitals, which aren't counted, often outweigh it.", "Where the asymmetry is near 1, Vzz's sign and axis say little."]}, "run_times": {"this_property": ["r²SCAN single point with electric field gradients (16 atoms, 135 k-points): 42 s on 4 vCPUs (AMD EPYC).", "r²SCAN single point (16 atoms, 135 k-points): 60 s on 4 vCPUs (AMD EPYC).", "Together these used 6.8 vCPU-minutes."]}}